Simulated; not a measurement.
{"formula": "LuBi3O6", "space_group": "R-3", "property": "point defect", "of": {"defect": "F on O's site", "site": ["O", "18f", 0.021, 0.1737, 0.869]}, "method": {"name": "r²SCAN supercell at one k-point, searched from several starting structures in PBEsol, relaxed in VASP, given its energies by single points in our DFT code, corrected for its size, and set against HSE06's band edges", "program": "VASP 6.6.1 for the supercells' structures, with our DFT code for their energies, our DFT code for the band edges and the permittivity, and pydefect 0.10.1 for the correction", "known_error": "Twenty donors' levels were 0.15 eV from measured ones on average, but the seven deeper than 0.1 eV were 0.4 off and the worst 1.4; formation energies were 0.5 eV off for Schottky and Frenkel pairs, nearly all in halides, and a like calculation of neutral oxygen vacancies was 0.8 eV off. All those tests but the oxygen vacancies' had VASP's energies for the supercells, and not our DFT code's. The cells weren't relaxed again in our DFT code, which would usually change the energies only slightly. A capture's relaxation and emission peak are more sensitive to that."}, "notes": ["The remaining notes are on the crystal's structure and ground state.", "With spin–orbit coupling a gap in r²SCAN is usually too narrow, so it needn't be nearer the real one than the gap without."], "caution": "Some of these results are doubtful; see the notes after them.", "values": {"host_band_gap_eV": 3.45, "stable_charges": [1, 0, -1], "transition_levels": [{"charges": "+1/0", "above_valence_band_eV": 2.64, "below_conduction_band_eV": 0.81, "kind": "electron localised at the defect"}, {"charges": "0/-1", "above_valence_band_eV": null, "below_conduction_band_eV": null}], "formation_energy_with_fermi_level_at_valence_band_top_eV": {"+1": -1.97, "0": 0.68, "-1": 3.76}, "formation_energy_with_fermi_level_in_mid_gap_eV": -0.24, "growth_for_these_energies": {"favours_the_defect": "most", "chemical_potentials_from_elements_at_0_K_eV": {"F": -3.87, "O": -2.14}, "in_equilibrium_with": ["the phases into which the crystal would decompose, in its place", "elemental Bi", "solid Bi₂O₃ from the Materials Project", "solid Lu₂O₃ from the Materials Project", "solid LuOF from the Materials Project"]}, "unpaired_electrons": {"+1": 0, "0": 1, "-1": 0}, "capture_of_a_carrier": {"charge_before": 0, "captures": "hole", "zero_phonon_line_eV": 2.64, "relaxation_energy_eV": 1.48, "mean_phonon_energy_meV": 30, "huang_rhys_factor": 50.2, "classical_barrier_to_nonradiative_capture_eV": 0.23, "emission_peak_if_radiative_eV": 1.16, "emission_width_at_300_K_eV": 0.69}}, "structure": {"cell": {"a": 10.336, "c": 10.951}, "sites": [["Lu", "3a", 0, 0, 0], ["Lu", "3b", 0, 0, 0.5], ["Bi", "18f", 0.0494, 0.257, 0.2058], ["O", "18f", 0.021, 0.1737, 0.869], ["O", "18f", 0.0526, 0.202, 0.3921]], "relaxed_in": "r²SCAN", "starting_structure": "a calculated one from the Materials Project"}, "ground_state": {"method": "r²SCAN", "program": "our DFT code", "energy_above_hull_meV_per_atom": 67, "magnetic_order": "none"}, "notes_on_the_results": {"notes": ["Charges from +1 to −1 were calculated, in a supercell of 60 atoms whose images lie 10.3 Å apart. There, at one mean-value k-point, away from Γ, VASP relaxed 13 defect structures with PBEsol, and then, with r²SCAN, the best at each charge that the defect held. A relaxation stops, often at its first step in the second functional, once it is predicted to gain under 4 meV more in the first or 8 meV in the second, and that gain is counted. One that runs out of steps may have up to 50 meV left. The size correction (after Kumagai and Oba) uses a static permittivity of 19 to 41 by axis. Of two sites it is on the one that is lowest at a charge of +1, by 0.09 eV in PBEsol. Its other charges were started only there, and on another site its levels may differ.", "Aligned by the mean electrostatic potential, HSE06's valence-band top lies 0.50 eV below r²SCAN's, and its conduction-band bottom 0.21 eV above r²SCAN's, whose gap is 2.75 eV with the supercell's settings. These values leave out spin–orbit coupling, which narrows the ground state's gap by 0.25 eV. Unless it is said below, a deep level stays put while those edges move, so its depth changes by that edge's shift.", "The formation energies and levels are from single points in our DFT code with r²SCAN, at the same k-point, on the structures that VASP relaxed: the perfect cell's and the defect's at charges of +1, 0 and −1, and also as the trapped electron distorts it. The elements' energies are our DFT code's too, as the chemical potentials are. The structures, the spins, the orbitals that decide which states count and the relaxation that follows a capture are VASP's. So are r²SCAN's own gap and band edges above, and the energy by which the perfect crystal traps a carrier, which therefore compares only roughly with the energies here.", "At the level (+1/0) the electron is localised on a single Bi (one with 3 O neighbours). Its energy is taken from the orbital that it fills, in the distorted cell with that orbital empty, since r²SCAN would spread it out, and moves with the conduction-band bottom from r²SCAN to HSE06. The level (0/−1) isn't settled, since if the localised electron comes out too deep, it comes out too near the conduction band. The crossing (+1/−1) doesn't depend on that, and lies 2.86 eV above the valence-band top.", "At a charge of +1, it has 1 Lu at 2.19 Å, where O had 2 Bi at 2.21 to 2.43 Å and 1 Lu at 2.22 Å (of which 2 Bi are now 2.73 to 2.77 Å away), and lies 0.5 Å off the site. At a charge of −1, it has 1 Lu at 2.16 Å and 1 Bi at 2.53 Å, where O had 3 Bi at 2.21 to 2.71 Å and 1 Lu at 2.22 Å (of which 2 Bi are now 2.73 to 3.54 Å away), and lies 0.9 Å off the site. At a charge of 0 the defect has the localised electron. 57% of its orbital is on one Bi, with 13% in all on two O nearby. The Bi's 3 bonds to O, of 2.17 Å, lengthen by between 0.00 and 0.89 Å. The Bi moves 0.62 Å relative to those neighbours.", "These energies put the crystal 67 meV per atom above its competing phases of other formulas, so it is taken as level with them, which narrows the chemical potentials' range or fixes them.", "At a charge of 0 the defect can capture a hole from the valence-band top, which frees 2.64 eV. The atoms then move, by 9.3 amu^½ Å in mass-weighted distance, and give 1.48 eV to phonons, so the emission peaks at 1.16 eV. Of that relaxation, 0.25 eV is the correction for the cell's size, mostly for the ions' polarisation beyond it. The motion and its forces are only those within the cell. By the forces that set off that motion, the phonons' mean energy is 30 meV, and so the Huang–Rhys factor is 50. That makes the band 0.49 eV wide at half its height in the cold, and 0.69 eV at 300 K. The two states' parabolas cross 0.23 eV up, which is the classical barrier to capture without light. Any error in HSE06's gap passes into these energies. Stiff modes rule the phonons' mean energy, so the Huang–Rhys factor is a lower bound. The hole is taken from its band's edge, though by this method it first traps itself in this crystal, by 0.44 eV, which would lower the zero-phonon line by as much. In our tests in GaN, this method's emission peaks were 0.15 to 0.9 eV too low.", "By this method an electron also traps itself in the perfect crystal, by 0.48 eV, so no more than the rest of its depth binds it to the defect.", "These numbers aren't settled, and are only for information. Counted from the valence-band top, the runs put the level (0/−1) at 3.09 eV.", "F₂ and O₂ are taken as no richer than at 1000 K and 1 bar, and all else is at 0 K. With the Fermi level less than 1.97 eV above the valence-band top its energy is below zero, so it would form until it had pushed the Fermi level back. No growth is in equilibrium with so unstable a crystal. Its own atoms' chemical potentials are on average 0.07 eV higher than those that are used, and one element's may be many times that, which would shift the formation energies, but not the levels.", "The charge 0 is stable by only 0.22 eV, which is within this method's error, so it may not be stable at all. Only the nearest neighbours are listed, so longer bonds may be left out. In such a compound of Bi, HSE06's gap may be too wide as well as too narrow, and the levels' depths err with it. The edges' error also passes into the formation energies of charged states, and of those with a shallow or localised carrier.", "The remaining notes are on the crystal's structure and ground state.", "Without spin–orbit coupling, a wide gap in r²SCAN of an oxide of Bi is typically within about 10% of the measured edge of absorption."]}, "run_times": {"this_property": ["Our DFT code, r²SCAN single point, 6 runs: from 15 s (20 atoms, 54 k-points) to 83 s (60 atoms, 1 k-point, spin-polarised) on 4 vCPUs, summing to 4.8 min.", "Our DFT code, HSE06 single point with band energies (20 atoms, 54 k-points, bands at 1 k-point): 2.3 min on 16 vCPUs (AMD EPYC).", "Our DFT code, r²SCAN single point with band energies, 2 runs (20 atoms, 54 k-points): 6 s (bands at 4 k-points) and 19 s (bands at 13 k-points) on 4 vCPUs.", "Our DFT code, r²SCAN DFPT Γ-point phonons, permittivity and Born charges with their ground state (20 atoms, 54 k-points, further k-points of its own for the field's response): 3.7 min on 4 vCPUs (Intel Xeon 6975P-C).", "pydefect, finite-size charge corrections, 21 runs: 2 to 3 s each on 4 vCPUs (AMD EPYC), summing to 47 s.", "Its runs, timed or not, include those on the perfect crystal, and any on an element, but not those behind its hull of competing phases."]}}